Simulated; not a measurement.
{"formula": "Ba7PtAu4", "space_group": "Cm", "property": "relaxed structure and formation energy", "method": {"name": "r²SCAN", "program": "our DFT code", "known_error": "On alloys and other crystals with few anions or none in our tests, it missed measured formation enthalpies by 0.05 eV per atom and volumes by 1.5% on average. Its competing phases and elements may have used any of our builds. Put on one zero, their energies agreed within 0.13 meV per atom in nine of ten, but about one magnetic run in fifty ended in another state."}, "notes": ["A learned potential took the relaxation's first steps, and DFT finished it. No distortion of lower symmetry was looked for, except any that an order of spins or orbitals brings, so the crystal may be unstable against one.", "The values with spin–orbit coupling rest on a further run, with no atom moved. All the others leave it out. In our tests on six compounds, our DFT code and VASP differed by 0.01 eV per atom on average in the coupling's effect on the formation energy.", "The hull is built from a list of measured and predicted phases of these elements, in the same method. Most of those were relaxed by a learned potential and then loosely by DFT, which in a few left the potential's cell as it was.", "In our tests the cohesive energies of 22 transition metals missed by 0.4 eV per atom on average, and a compound carries its elements' errors in proportion.", "The states at the Fermi level are averaged over about 0.1 eV.", "A label such as Ba1 counts that element's sites, in the structure's order.", "The formation energy is relative to bcc Ba, fcc Pt and fcc Au.", "Our list of phases has no other structure of this formula, so none was compared."], "values": {"formation_energy_eV_per_atom": -0.697, "energy_above_hull_meV_per_atom": 21, "cohesive_energy_eV_per_atom": 3.5, "band_gap_eV": 0.0, "states_at_fermi_level_per_eV_per_atom": 0.64, "unenhanced_sommerfeld_coefficient_mJ_per_K2_per_mol_of_atoms": 1.5, "density_g_per_cm3": 6.8, "volume_Å3_per_atom": 39.59, "magnetic_order": "none", "formation_energy_with_spin_orbit_eV_per_atom": -0.679, "band_gap_with_spin_orbit_eV": 0.0, "states_at_fermi_level_with_spin_orbit_per_eV_per_atom": 0.64, "dimensions_of_bonding": 3, "is_polar": true, "nearest_neighbours_Å": {"Ba–Pt": 3.14, "Ba–Au": 3.25}, "neighbours": {"Ba1": "1 Pt at 3.14 Å and 3 Au (1 at 3.29 and 2 at 3.35 Å)", "Ba2": "4 Au (1 at 3.26, 1 at 3.27 and 2 at 3.32 Å)", "Ba3": "1 Pt at 3.14 Å and 4 Au (2 at 3.28 and 2 at 3.62 Å)", "Ba4 and Ba6": "5 Au at 3.25 to 3.56 Å and 3 Ba at 4.18 to 4.27 Å", "Ba5": "2 Pt at 3.14 Å and 2 Au at 3.32 Å", "Ba7": "2 Pt at 3.18 Å, 3 Au (1 at 3.28 and 2 at 3.68 Å) and 1 Ba at 4.18 Å", "Pt": "6 Ba (4 at 3.14 and 2 at 3.18 Å) [octahedron, angles 87 to 94°]", "Au1": "6 Ba (4 at 3.25, 1 at 3.26 and 1 at 3.29 Å) [octahedron, angles 84 to 96°]", "Au2 and Au3": "7 Ba at 3.32 to 3.68 Å", "Au4": "6 Ba (1 at 3.27, 3 at 3.28 and 2 at 3.32 Å) [octahedron, angles 85 to 96°]"}, "lowest_mixture_of_other_formulas": [{"formula": "BaAu", "space_group": "Pnma", "share_of_atoms": 0.667, "formation_energy_eV_per_atom": -0.789, "structure_is_from": "the Materials Project"}, {"formula": "Ba3Pt", "space_group": "R-3", "share_of_atoms": 0.333, "formation_energy_eV_per_atom": -0.579, "structure_is_from": "our own calculations"}], "energy_above_that_mixture_meV_per_atom": 21}, "structure": {"cell": {"a": 15.363, "b": 4.586, "c": 13.974, "beta": 105.17}, "sites": [["Ba", "2a", 0, 0, 0], ["Ba", "2a", 0.0735, 0, 0.5588], ["Ba", "2a", 0.2891, 0, 0.4122], ["Ba", "2a", 0.3815, 0, 0.7279], ["Ba", "2a", 0.5386, 0, 0.2708], ["Ba", "2a", 0.6914, 0, 0.8261], ["Ba", "2a", 0.7635, 0, 0.1359], ["Pt", "2a", 0.1489, 0, 0.203], ["Au", "2a", 0.0366, 0, 0.7784], ["Au", "2a", 0.3361, 0, 0.9652], ["Au", "2a", 0.7349, 0, 0.5884], ["Au", "2a", 0.9166, 0, 0.3493]], "relaxed_in": "r²SCAN", "before_relaxation": {"source": "a calculated one from the Alexandria database", "space_group": "Cm", "cell": {"a": 15.532, "b": 4.63, "c": 14.114, "beta": 105.09}, "sites": [["Ba", "2a", 0, 0, 0], ["Ba", "2a", 0.0717, 0, 0.5584], ["Ba", "2a", 0.2882, 0, 0.4119], ["Ba", "2a", 0.3795, 0, 0.7289], ["Ba", "2a", 0.5395, 0, 0.2719], ["Ba", "2a", 0.6892, 0, 0.8247], ["Ba", "2a", 0.7636, 0, 0.1352], ["Pt", "2a", 0.1492, 0, 0.2026], ["Au", "2a", 0.0345, 0, 0.7776], ["Au", "2a", 0.3341, 0, 0.9633], ["Au", "2a", 0.7339, 0, 0.5876], ["Au", "2a", 0.916, 0, 0.3489]]}}, "notes_on_the_results": {"notes": ["The relaxed crystal is itself among the listed phases, one from Alexandria.", "No lower state came from starting with parallel or opposed spins."]}, "run_times": {"relaxation_and_ground_state": ["The learned potential PET-MAD, first guess at the structure, which DFT may not use (12 atoms): 13 s on 4 vCPUs (AMD EPYC).", "Our DFT code, r²SCAN single point, 2 runs (12 atoms): 31 s (80 k-points, light settings) and 47 s (25 k-points, spin-polarised) on 4 vCPUs (AMD EPYC).", "Our DFT code, r²SCAN single point, 12 runs (12 atoms, 80 k-points, spin-polarised, light settings): 20 to 40 s each on 16 vCPUs, summing to 5.6 min.", "Our DFT code, r²SCAN relaxation, 2 runs (12 atoms): 27 s (225 k-points, 2 steps) and 32 s (108 k-points, 5 steps) on 16 vCPUs (AMD EPYC).", "Our DFT code, r²SCAN single point with band energies (12 atoms, 120 k-points, bands at 168 k-points): 38 s on 16 vCPUs (AMD EPYC).", "Our DFT code, r²SCAN single point with density of states (12 atoms, 60 k-points, 480-point k-mesh for the density of states): 33 s on 16 vCPUs (AMD EPYC).", "Our DFT code, r²SCAN+SOC single point with density of states (12 atoms, 60 k-points, 480-point k-mesh for the density of states): 2.5 min on 16 vCPUs (AMD EPYC).", "Together these used 2.8 vCPU-hours."]}}